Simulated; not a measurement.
{"formula": "NaAuF6", "space_group": "R-3", "property": "effective masses", "method": {"name": "r²SCAN without spin–orbit coupling or phonons, as the bare bands' conductivity masses, averaged over each edge's carriers at 300 K", "program": "The DFT code and BoltzTraP2 26.3.1"}, "notes": ["A carrier's mass is the harmonic mean over directions.", "The distance to the next band is the least at one k-point, among the states within 0.1 eV of the edge.", "Spin–orbit coupling on its heavy atoms can change the masses markedly.", "Coordinates of k are in the reciprocal axes of the conventional cell.", "The remaining notes are on the crystal's structure and ground state.", "In our tests on compounds of Rh, Ir, Pd, Pt or Au with oxygen or a halogen, the gap in r²SCAN was typically 30 to 50% narrower than HSE06's, which may itself be too wide."], "caution": "Some of these results are doubtful; see the notes after them.", "structure": {"cell": {"a": 5.159, "c": 14.839}, "sites": [["Na", "3a", 0, 0, 0], ["Au", "3b", 0, 0, 0.5], ["F", "18f", 0.0113, 0.3055, 0.4248]], "relaxed_in": "r²SCAN", "starting_structure": "a calculated one from the Alexandria database"}, "values": {"electron_mass_mₑ": 18, "electron_masses_by_direction_mₑ": {"in the ab plane": 19, "along c": 17}, "electron_density_of_states_mass_mₑ": 29, "effective_density_of_conduction_states_at_300_K_per_cm3": 3.9e+21, "conduction_bottom_at": "zone-boundary point k = (0, 0.5, 1)", "distance_to_the_next_conduction_band_eV": 0.0, "hole_mass_mₑ": 5.1, "hole_masses_by_direction_mₑ": {"in the ab plane": 5.5, "along c": 4.4}, "hole_density_of_states_mass_mₑ": 17, "effective_density_of_valence_states_at_300_K_per_cm3": 1.7e+21, "valence_top_at": "zone-boundary point k = (0, 0.5, 1)", "distance_to_the_next_valence_band_eV": 0.02}, "ground_state": {"method": "r²SCAN", "program": "dft", "energy_above_hull_meV_per_atom": 0, "magnetic_order": "none"}, "notes_on_the_results": {"on_the_method": {"known_error": "We have no test on bands as narrow as its electrons' and holes', whose masses depend strongly on the functional, and whose real carriers often hop as small polarons."}}, "run_times": {"this_property": ["r²SCAN single point with band energies, 2 runs (8 atoms, 98 k-points): 9 s (bands at 78 k-points) and 15 s (bands at 218 k-points) on 4 vCPUs (Intel Xeon).", "r²SCAN single point with band energies, 3 runs (8 atoms, 98 k-points): from 5 s (bands at 288 k-points) to 10 s (bands at 320 k-points) on 16 vCPUs, summing to 21 s.", "BoltzTraP2, band interpolation and Boltzmann transport (8 atoms, 5 bands, 560 irreducible k-points): 10 s on 4 vCPUs (Intel Xeon).", "Together these used 7.9 vCPU-minutes."]}}